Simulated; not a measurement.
{"formula": "Sr4Nb5O15", "space_group": "C2/m", "property": "relaxed structure and formation energy", "method": {"name": "r²SCAN", "program": "dft", "known_error": "On oxides and halides in our tests, it missed measured formation enthalpies by 0.07 eV per atom and volumes by 1% on average. Its competing phases and elements may have used any of our builds. Put on one zero, their energies agreed within 0.13 meV per atom in nine of ten, but about one magnetic run in fifty ended in another state."}, "notes": ["A learned potential took the relaxation's first steps, and DFT finished it. No distortion of lower symmetry was looked for, except any that an order of spins or orbitals brings, so the crystal may be unstable against one.", "The hull is built from a list of measured and predicted phases of these elements, in the same method. Most of those were relaxed by a learned potential and then loosely by DFT, which in a few left the potential's cell as it was.", "In our tests the cohesive energies of 22 transition metals missed by 0.4 eV per atom on average, and a compound carries its elements' errors in proportion.", "The states at the Fermi level are averaged over about 0.1 eV.", "A label such as Sr1 counts that element's sites, in the structure's order.", "The formation energy is relative to fcc Sr (ferromagnetic in r²SCAN, unlike the real metal; the moments lower that metal by about 8 meV per Sr atom), bcc Nb and O₂ molecules.", "Our list of phases has no other structure of this formula, so none was compared.", "The relaxed crystal is itself among the listed phases, one from the Materials Project."], "values": {"formation_energy_eV_per_atom": -3.125, "energy_above_hull_meV_per_atom": 1, "cohesive_energy_eV_per_atom": 6.54, "band_gap_eV": 0.0, "states_at_fermi_level_per_eV_per_atom": 0.21, "unenhanced_sommerfeld_coefficient_mJ_per_K2_per_mol_of_atoms": 0.51, "density_g_per_cm3": 5.45, "volume_Å3_per_atom": 13.39, "magnetic_order": "none", "dimensions_of_bonding": 3, "is_polar": false, "nearest_neighbours_Å": {"Nb–O": 1.97, "Sr–O": 2.77}, "neighbours": {"Sr1 and Sr2": "12 O at 2.77 to 2.87 Å [SrO₁₂ cuboctahedron]", "Nb1, Nb2 and Nb3": "6 O at 1.97 to 2.04 Å [NbO₆ octahedron, angles 87 to 94°]", "O1": "2 Nb at 1.97 Å (180° apart) and 2 Sr at 2.77 Å", "O2 and O4": "2 Nb at 2.01 to 2.04 Å (178 to 180° apart) and 4 Sr at 2.83 to 2.87 Å", "O3, O5 and O6": "2 Nb at 1.99 to 2.02 Å (173 to 176° apart) and 3 Sr at 2.77 to 2.84 Å"}, "shortest_distances_of_other_pairs_Å": {"Sr–Nb": 3.39, "Nb–Nb": 3.94, "Sr–Sr": 4.0}, "lowest_mixture_of_other_formulas": [{"formula": "Sr2Nb2O7", "space_group": "Cmc2_1", "share_of_atoms": 0.688, "formation_energy_eV_per_atom": -3.201, "structure_is_from": "the Materials Project"}, {"formula": "SrNb2O4", "space_group": "Pbcm", "share_of_atoms": 0.219, "formation_energy_eV_per_atom": -2.891, "structure_is_from": "the Materials Project"}, {"formula": "SrNb2O6", "space_group": "P2_1/c", "share_of_atoms": 0.094, "formation_energy_eV_per_atom": -3.131, "structure_is_from": "the Materials Project"}], "energy_above_that_mixture_meV_per_atom": 1}, "structure": {"cell": {"a": 16.985, "b": 5.665, "c": 6.941, "beta": 105.77}, "sites": [["Sr", "4i", 0.197, 0, 0.3015], ["Sr", "4i", 0.4023, 0, 0.1082], ["Nb", "2a", 0, 0, 0], ["Nb", "4i", 0.1984, 0, 0.7963], ["Nb", "4i", 0.4021, 0, 0.6005], ["O", "2d", 0, 0.5, 0.5], ["O", "4e", 0.25, 0.25, 0], ["O", "4i", 0.1024, 0, 0.9078], ["O", "4i", 0.3007, 0, 0.7038], ["O", "8j", 0.0514, 0.2561, 0.1923], ["O", "8j", 0.1549, 0.256, 0.601]], "relaxed_in": "r²SCAN", "before_relaxation": {"source": "a calculated one from the Materials Project", "space_group": "C2/m", "cell": {"a": 17.131, "b": 5.71, "c": 6.995, "beta": 105.78}, "sites": [["Sr", "4i", 0.1971, 0, 0.3015], ["Sr", "4i", 0.4026, 0, 0.108], ["Nb", "2a", 0, 0, 0], ["Nb", "4i", 0.1984, 0, 0.7964], ["Nb", "4i", 0.402, 0, 0.6003], ["O", "2d", 0, 0.5, 0.5], ["O", "4e", 0.25, 0.25, 0], ["O", "4i", 0.1026, 0, 0.9088], ["O", "4i", 0.3007, 0, 0.7034], ["O", "8j", 0.0515, 0.2565, 0.1918], ["O", "8j", 0.1551, 0.2566, 0.6012]]}}, "notes_on_the_results": {"notes": ["Through its 12 O, Sr1 shares faces with 5 Sr and 8 Nb, and corners with 9 Sr. Through its 12 O, Sr2 shares faces with 4 Sr and 8 Nb, and corners with 10 Sr. Through their 6 O, Nb1 and Nb3 each share faces with 6 Sr, and corners with 6 Nb (Nb–O–Nb 173 to 180°). Through its 6 O, Nb2 shares faces with 7 Sr, and corners with 6 Nb (Nb–O–Nb 173 to 180°).", "No lower state came from starting with parallel or opposed spins.", "Its Fermi level lies about 0.8 eV above a gap of about 2.6 eV, with 3 electrons between them for every 24 atoms."]}, "run_times": {"relaxation_and_ground_state": ["The learned potential PET-MAD, first guess at the structure, which DFT may not use (24 atoms): 17 s on 4 vCPUs (AMD EPYC).", "r²SCAN single point, 2 runs (spin-polarised): 10 s (24 atoms, 36 k-points) and 15 s (48 atoms, 30 k-points, light settings) on 16 vCPUs (AMD EPYC).", "r²SCAN single point, 12 runs (24 atoms): from 9 s (60 k-points, light settings) to 2.3 min (60 k-points, spin-polarised, light settings) on 4 vCPUs, summing to 8.7 min.", "r²SCAN relaxation (24 atoms, 144 k-points, 5 steps): 43 s on 4 vCPUs (AMD EPYC 9R45).", "r²SCAN single point with band energies (24 atoms, 162 k-points, bands at 216 k-points): 4 s on one H100 GPU.", "Together these used 45 vCPU-minutes and 4 s of an H100."]}}